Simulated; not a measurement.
{"formula": "Cs2NaCeBr6", "space_group": "Fm-3m", "property": "band gap", "method": {"name": "HSE06, without phonons or spin–orbit coupling", "program": "dft", "known_error": "We have no test on such magnets, and in our tests on 44 magnetic insulators of 3d metals HSE06 missed the measured gap by 0.7 eV on average."}, "notes": ["The remaining notes are on the crystal's structure and ground state.", "r²SCAN+U can choose the wrong magnetic order, or give one to a crystal that really has none."], "caution": "The crystal's structure or ground state is in some doubt; see the notes after the results.", "values": {"band_gap_eV": 4.8, "gap_type": "direct", "valence_top_at": "L", "conduction_bottom_at": "L", "least_direct_gap_eV": 4.8, "sizes_of_the_largest_moments_within_atomic_spheres_μB": {"Ce": 0.99}}, "structure": {"cell": {"a": 11.548}, "sites": [["Cs", "8c", 0.25, 0.25, 0.25], ["Na", "4a", 0, 0, 0], ["Ce", "4b", 0.5, 0.5, 0.5], ["Br", "24e", 0.2496, 0, 0]], "relaxed_in": "r²SCAN+U (U = 1 eV on Ce)", "starting_structure": "a calculated one from the Alexandria database"}, "ground_state": {"method": "r²SCAN+U", "program": "dft", "energy_above_hull_meV_per_atom": 2, "band_gap_eV": 2.12, "magnetic_order": "ferromagnetic", "kind_of_order_is_decided_in_this_method": false}, "notes_on_the_results": {"notes": ["Both edges belong to the majority spin.", "The valence bands are as high at W, to within 0.01 eV.", "The remaining notes are on the crystal's structure and ground state.", "The magnetic order is undecided, since the lowest states are too close to rank with confidence. The spins lie 8.2 Å or more apart and hardly couple, so they would be paramagnetic at all but the lowest temperatures."]}, "run_times": {"this_property": ["HSE06 single point with band energies (10 atoms, 16 k-points, bands at 2 k-points, spin-polarised): 43 s on 16 vCPUs (Intel Xeon)."]}}